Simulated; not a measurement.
{"formula": "V4Ga2N", "space_group": "I4_1/amd", "property": "optical response and colour of a metal", "method": {"name": "r²SCAN", "program": "dft", "known_error": "In our tests on 21 metals, its reflectance near 633 nm missed the measured one by 4 percentage points in the median, but by 19 to 28 in copper, TiN and AuAl₂, and in an earlier test by 38 in VN."}, "notes": ["The spectrum is that of independent particles, without local fields or spin–orbit coupling. The free electrons' damping isn't calculated, but taken as 0.1 eV. The transitions between bands are smeared by 0.1 eV, and their lifetimes, which would smooth peaks and dips, are left out.", "A reflectance is a flat surface's at normal incidence, and the colour is that of its mirror reflection in daylight. They and ε are means over polarisations. The film is free-standing and has that mean ε, and the sunlight is AM1.5G. The sphere is far smaller than the wavelength, and a value for a range is a mean over photon energy.", "These are the figures of the magnetic order that is given, and can change much with that order. The plasma energy and colour can be far off if the moments are false. Its magnetic order, with its orbitals, has less symmetry than the structure, and so adds to any difference between polarisations. Domains, or warmth, would average that part out.", "The lowest plasmon is taken as the first energy at which ε₁ rises through zero with an ε₂ under 2, or under 5 if that zero is sharp. The strongest peak of energy loss can lie far higher. Over 8 eV ε₁ often grazes zero, so the plasmon can be many eV wide, and another zero could have counted. Its energy hasn't been tested against measurement.", "The remaining notes are on the crystal's structure and ground state.", "r²SCAN can give a metal moments that are too large, or that the real one lacks, and can choose the wrong order."], "caution": "The crystal's structure or ground state is in some doubt; see the notes after the results.", "structure": {"origin_choice": 2, "cell": {"a": 3.973, "c": 22.516}, "sites": [["V", "8e", 0, 0.25, 0.1207], ["V", "8e", 0, 0.25, 0.7869], ["Ga", "8e", 0, 0.25, 0.2931], ["N", "4a", 0, 0.75, 0.125]], "relaxed_in": "r²SCAN", "starting_structure": "a calculated one, made by putting other elements into a structure from the Materials Project or the Crystallography Open Database and relaxing it with the learned potential PET-OMat"}, "values": {"unscreened_plasma_energy_of_free_electrons_eV": 1.99, "least_unscreened_plasma_energy_over_polarisations_eV": 1.51, "polarisation_of_plasmon_and_onset": "across c", "lowest_plasmon_eV": 16.15, "interband_onset_eV": null, "reflectance_percent": {"450 nm": 48, "550 nm": 55, "633 nm": 57, "650 nm": 57}, "permittivity_at_633_nm": {"ε1": 0.59, "ε2": 25}, "interband_ε2": {"0.5 eV": 71, "0.75 eV": 53, "1 eV": 43, "1.25 eV": 33, "1.5 eV": 28, "2 eV": 24, "3 eV": 15, "5 eV": 8.9}, "colour_CIELAB": {"L*": 79, "a*": -1, "b*": 6, "C*": 6}, "sunlight_absorbed_by_an_opaque_piece_percent": 43, "daylight_through_a_10_nm_film_percent": 21, "width_of_hyperbolic_range_eV": 0.0, "absorption_of_a_small_sphere_in_water_um2_per_um3": {"400 to 700 nm": 14, "700 to 1350 nm": 4.4}, "mean_interband_ε2_from_800_to_2500_nm": 44}, "ground_state": {"method": "r²SCAN", "program": "dft", "energy_above_hull_meV_per_atom": 66, "magnetic_order": "ferrimagnetic"}, "notes_on_the_results": {"notes": ["The free electrons' plasma energy is 1.99 eV (2.2 across c and 1.5 along c). The plasmon is given for light polarised across c, where the crystal conducts best. That polarisation's ε₁ first rises through zero at 0.16 eV, but with an ε₂ of 179 that is too damped to count as a plasmon. The lowest zero that is sharp, or has little loss, is the plasmon at 16.15 eV.", "Up to 8 eV, the mean ε₂ of the transitions between bands has a local peak of 12 at 5.7 eV. For light polarised across c, the ε₂ of the transitions between bands is already over 1 at 0.3 eV, the lowest energy that is looked at, so no onset is given. A clear window, in which it stays under 1 just above the plasmon, is looked for only where the plasmon lies under 5 eV.", "At 633 nm, by axis, ε is 3.1 + 24i across c and −4.5 + 26i along c. Depending on the polarisation, it reflects 55% across c and 61% along c, a contrast of 6 points.", "The absorption of a small sphere of it in water has no strong, clear peak between 0.5 and 5 eV, but rises to 52 μm² per μm³ by 5 eV. The sphere's plasmon needs ε₁ near −3.5 and a small ε₂.", "From 4.41 eV to 5.09 eV, ε₁ is negative for one polarisation and positive for another, and that is the widest of several such stretches. But to count as hyperbolic it has to be larger in size than ε₂ in both, and no such range is 0.05 eV wide. Within that stretch it comes nearest at 4.95 eV, where ε is −0.69 + 9.2i across c and 0.69 + 8.9i along c.", "The remaining notes are on the crystal's structure and ground state.", "In its magnetic order, a distortion shifts atoms by up to 0.05 Å, which is averaged out in the structure that is given."]}, "run_times": {"this_property": ["r²SCAN single point with independent-particle optics (14 atoms, 675 k-points, 184 bands, k·p interpolation between the k-points, spin-polarised): 2.1 min on 16 vCPUs (AMD EPYC)."]}}